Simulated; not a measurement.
{"formula": "LaAcIn2Se4", "space_group": "P2/m", "property": "relaxed structure and formation energy", "method": {"name": "r²SCAN+rVV10", "program": "dft", "known_error": "On compounds with a large volume per atom in our tests, it missed measured formation enthalpies by 0.06 eV per atom and volumes by 1.7% on average."}, "notes": ["A learned potential took the relaxation's first steps, and DFT finished it. No distortion of lower symmetry was looked for, except any that an order of spins or orbitals brings, so the crystal may be unstable against one.", "The values with spin–orbit coupling rest on a further run, with no atom moved. All the others leave it out.", "The hull is built from a list of measured and predicted phases of these elements, in the same method. Most of those were relaxed by a learned potential and then loosely by DFT, which in a few left the potential's cell as it was.", "A label such as In1 counts that element's sites, in the structure's order.", "Our list of phases has no other structure of this formula, so none was compared.", "Actinium has no stable isotope, so this crystal is radioactive.", "The gap in r²SCAN+rVV10 is typically 20 to 30% too narrow, by our tests."], "structure": {"cell": {"a": 7.69, "b": 4.439, "c": 8.01, "beta": 108.66}, "sites": [["La", "1a", 0, 0, 0], ["In", "1f", 0, 0.5, 0.5], ["In", "1g", 0.5, 0, 0.5], ["Ac", "1e", 0.5, 0.5, 0], ["Se", "2m", 0.2514, 0, 0.7771], ["Se", "2n", 0.2325, 0.5, 0.2194]], "relaxed_in": "r²SCAN+rVV10", "before_relaxation": {"source": "a calculated one from the Alexandria database", "space_group": "P2/m", "cell": {"a": 7.752, "b": 4.477, "c": 8.094, "beta": 108.6}, "sites": [["La", "1a", 0, 0, 0], ["In", "1f", 0, 0.5, 0.5], ["In", "1g", 0.5, 0, 0.5], ["Ac", "1e", 0.5, 0.5, 0], ["Se", "2m", 0.2527, 0, 0.7802], ["Se", "2n", 0.2315, 0.5, 0.2162]]}}, "values": {"formation_energy_eV_per_atom": -1.521, "energy_above_hull_meV_per_atom": 129, "cohesive_energy_eV_per_atom": 4.54, "band_gap_eV": 1.26, "gap_is_direct": false, "least_direct_gap_eV": 1.55, "density_g_per_cm3": 5.84, "volume_Å3_per_atom": 32.38, "magnetic_order": "none", "formation_energy_with_spin_orbit_eV_per_atom": -1.517, "band_gap_with_spin_orbit_eV": 1.25, "least_direct_gap_with_spin_orbit_eV": 1.54, "dimensions_of_bonding": 3, "is_polar": false, "nearest_neighbours_Å": {"La–Se": 3.02, "Ac–Se": 3.1, "In–Se": 3.29}, "neighbours": {"La": "6 Se (2 at 3.02 and 4 at 3.03 Å) [LaSe₆ octahedron, angles 86 to 94°]", "In1": "6 Se at 3.29 Å [InSe₆ octahedron, angles 83 to 97°]", "In2": "6 Se (4 at 3.35 and 2 at 3.36 Å) [InSe₆ octahedron, angles 83 to 97°]", "Ac": "6 Se at 3.10 Å [AcSe₆ octahedron, angles 86 to 94°]", "Se1": "1 La at 3.02 Å, 2 Ac at 3.10 Å and 3 In (2 at 3.29 and 1 at 3.36 Å)", "Se2": "2 La at 3.03 Å, 1 Ac at 3.10 Å and 3 In (1 at 3.29 and 2 at 3.35 Å)"}, "lowest_mixture_of_other_formulas": [{"formula": "LaAcSe3", "space_group": "Pnma", "share_of_atoms": 0.625, "formation_energy_eV_per_atom": -2.379, "structure_is_from": "Alexandria"}, {"formula": "InSe", "space_group": "R3m", "share_of_atoms": 0.25, "formation_energy_eV_per_atom": -0.654, "structure_is_from": "the Materials Project"}, {"formula": "In", "share_of_atoms": 0.125}], "energy_above_that_mixture_meV_per_atom": 129}, "notes_on_the_results": {"notes": ["Through its 6 Se, La shares edges with 2 La, 6 In and 4 Ac, and corners with 6 In. Through its 6 Se, In1 shares edges with 4 La, 6 In and 2 Ac, and corners with 6 Ac. Through its 6 Se, In2 shares edges with 2 La, 6 In and 4 Ac, and corners with 6 La. Through its 6 Se, Ac shares edges with 4 La, 6 In and 2 Ac, and corners with 6 In.", "The formation energy is relative to double hcp La, fcc In, fcc Ac and trigonal Se.", "No moments survive from a start with parallel spins.", "The band gap is indirect, from the zone-boundary point k = (0, 0, 0.5) to the zone-boundary point k = (0.5, 0.5, −0.5). The least direct gap lies at the zone-boundary point k = (0, 0, 0.5). Here k is in the reciprocal axes of the conventional cell."]}, "run_times": {"relaxation_and_ground_state": ["The learned potential PET-MAD, first guess at the structure, which DFT may not use (8 atoms): 8 s on 4 vCPUs (Intel Xeon).", "r²SCAN+rVV10 single point, 2 runs (8 atoms): 23 s (32 k-points) and 66 s (36 k-points, spin-polarised) on 4 vCPUs (Intel Xeon).", "r²SCAN+rVV10 relaxation (8 atoms, 36 k-points, 9 steps): 2.9 min on 4 vCPUs (Intel Xeon).", "r²SCAN+rVV10 relaxation (8 atoms, 144 k-points, 5 steps): 31 s on 16 vCPUs (AMD EPYC).", "r²SCAN+rVV10 single point with band energies (8 atoms, 36 k-points, bands at 97 k-points): 17 s on 16 vCPUs (Intel Xeon).", "r²SCAN+rVV10 single point with band energies (8 atoms, 36 k-points, bands at 33 k-points): 39 s on 4 vCPUs (Intel Xeon).", "r²SCAN+rVV10+SOC single point with band energies (8 atoms, 32 k-points, bands at 12 k-points): 23 s on 16 vCPUs (AMD EPYC).", "Together these used 39 vCPU-minutes."]}}